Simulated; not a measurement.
{"formula": "La8AuIn2", "space_group": "C2/m", "property": "electric field gradients and quadrupole couplings", "method": {"name": "r²SCAN", "program": "dft", "known_error": "These runs use's own PAW data, which differ from the ground state's."}, "notes": ["The gradients are for atoms at rest. Vzz is the tensor's principal value of largest size. A coupling is the size of eQVzz/h, for the isotope's tabulated quadrupole moment Q (Stone, IAEA, INDC(NDS)-0833, 2021). A site's number counts its element's sites in the structure's order.", "Spin–orbit coupling is left out, which can move the gradients at and beside Au and In. In our tests it moved some heavy elements' by next to nothing, and Bi's in Bi₂Se₃ by over half."], "caution": "Some of these results are doubtful; see the notes after them.", "structure": {"cell": {"a": 19.295, "b": 5.545, "c": 6.977, "beta": 105.53}, "sites": [["La", "4i", 0.0937, 0, 0.4394], ["La", "4i", 0.1566, 0, 0.9514], ["La", "4i", 0.2892, 0, 0.7506], ["La", "4i", 0.4905, 0, 0.2236], ["Au", "2a", 0, 0, 0], ["In", "4i", 0.3221, 0, 0.2986]], "relaxed_in": "r²SCAN", "starting_structure": "a calculated one from the Alexandria database"}, "values": {"sites": {"La1": {"Vzz_1e21_V_per_m2": -3.19, "asymmetry": 0.2, "isotope": "139La", "quadrupole_coupling_size_MHz": 15.9, "highest_NQR_line_MHz": 3.39}, "La2": {"Vzz_1e21_V_per_m2": 10.1, "asymmetry": 0.81, "isotope": "139La", "quadrupole_coupling_size_MHz": 50.3, "highest_NQR_line_MHz": 10.0}, "La3": {"Vzz_1e21_V_per_m2": -5.0, "asymmetry": 0.37, "isotope": "139La", "quadrupole_coupling_size_MHz": 24.9, "highest_NQR_line_MHz": 5.27}, "La4": {"Vzz_1e21_V_per_m2": 9.35, "asymmetry": 0.8, "isotope": "139La", "quadrupole_coupling_size_MHz": 46.6, "highest_NQR_line_MHz": 9.3}, "Au": {"Vzz_1e21_V_per_m2": 11.5, "asymmetry": 0.38, "Vzz_axis": "towards a neighbouring La", "isotope": "197Au", "quadrupole_coupling_size_MHz": 152, "highest_NQR_line_MHz": 77.8}, "In": {"Vzz_1e21_V_per_m2": -6.08, "asymmetry": 0.62, "isotope": "115In", "quadrupole_coupling_size_MHz": 113, "highest_NQR_line_MHz": 18.3}}}, "ground_state": {"method": "r²SCAN", "program": "dft", "energy_above_hull_meV_per_atom": 34, "magnetic_order": "none"}, "notes_on_the_results": {"notes": ["By Löwdin's projections in the DFT code, Au's d orbitals hold 9.52 electrons, and dxy + dx²−y² − (dxz + dyz)/2 − dz² is 0.00, with z along the axis of Vzz. These counts move charge from anions to cations, so they compare only between sites with like neighbours, and to about 0.03 electron. A positive imbalance makes Vzz more positive, but uneven p orbitals, which aren't counted, often outweigh it.", "The gradient at Au is less sure than the known error says. Those of linear gold(I) were 11 to 38% too small, and those of square-planar gold(III) up to 1.9 mm/s off, most of all where the measured one is near zero.", "At La1, La2, La3, La4 and In, a coarser mesh of k-points may change the gradient by up to a quarter, or by 0.04 × 10²¹ V/m² where it is small.", "Where the asymmetry is near 1, Vzz's sign and axis say little."]}, "run_times": {"this_property": ["r²SCAN single point with electric field gradients (11 atoms, 576 k-points): 84 s on 4 vCPUs (Intel Xeon).", "r²SCAN single point with electric field gradients on a coarser k-mesh as a check (11 atoms, 240 k-points): 63 s on 4 vCPUs (Intel Xeon).", "r²SCAN single point (11 atoms, 240 k-points): 21 s on 16 vCPUs (AMD EPYC).", "Together these used 15 vCPU-minutes."]}}